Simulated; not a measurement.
{"formula": "InVO(PO4)", "space_group": "P-1", "property": "electric field gradients and quadrupole couplings", "method": {"name": "r²SCAN+U (U = 1 eV on V)", "program": "dft", "known_error": "In our tests on 74 crystals, none a known magnet or with a U, 83 quadrupole couplings lay typically 10% from the measured ones, but small ones can be far off, and in four salts with nearly degenerate d orbitals Fe's Mössbauer splittings were mostly 1.6 to 3 times too large."}, "notes": ["The gradients are for atoms at rest. Vzz is the tensor's principal value of largest size. A coupling is the size of eQVzz/h, for the isotope's tabulated quadrupole moment Q (Stone, IAEA, INDC(NDS)-0833, 2021). A site's number counts its element's sites in the structure's order.", "Spin–orbit coupling is left out, which can move the gradients at and beside In. In our tests it moved some heavy elements' by next to nothing, and Bi's in Bi₂Se₃ by over half.", "The gradients are those of the magnetic state, whose order, uneven filling of the orbitals or slight distortion can give a site a gradient or an asymmetry that the structure's symmetry forbids. Where it makes a site's atoms differ, the largest is given. An NQR line leaves out the hyperfine field of that order, which would split it.", "The remaining notes are on the crystal's structure and ground state.", "In our tests on oxides, the gap in r²SCAN with a U missed measured ones by 0.5 eV on average, and was about as often too wide as too narrow.", "r²SCAN+U can choose the wrong magnetic order, or give one to a crystal that really has none."], "caution": "Some of these results are doubtful; see the notes after them.", "structure": {"cell": {"a": 5.11, "b": 6.28, "c": 6.674, "alpha": 109.38, "beta": 108.75, "gamma": 95.45}, "sites": [["In", "2i", 0.0748, 0.2922, 0.0134], ["V", "2i", 0.3414, 0.8673, 0.7445], ["P", "2i", 0.3312, 0.3117, 0.5988], ["O", "2i", 0.0801, 0.2909, 0.3849], ["O", "2i", 0.2318, 0.1649, 0.7173], ["O", "2i", 0.2697, 0.9903, 0.0394], ["O", "2i", 0.4222, 0.7696, 0.4629], ["O", "2i", 0.4384, 0.5653, 0.7745]], "relaxed_in": "r²SCAN+U (U = 1 eV on V)", "starting_structure": "a guess, made by putting other elements into another crystal's structure, and relaxing or resizing it with learned potentials"}, "values": {"sites": {"In": {"Vzz_1e21_V_per_m2": -20.4, "asymmetry": 0.65, "Vzz_axis": "towards a neighbouring O", "isotope": "115In", "quadrupole_coupling_size_MHz": 381, "highest_NQR_line_MHz": 61.3}, "V": {"Vzz_1e21_V_per_m2": -8.31, "asymmetry": 0.09, "isotope": "51V", "quadrupole_coupling_size_MHz": 10.4, "highest_NQR_line_MHz": 2.24}, "P": {"Vzz_1e21_V_per_m2": -0.46, "asymmetry": 0.9}, "O1": {"Vzz_1e21_V_per_m2": 9.43, "asymmetry": 0.55, "isotope": "17O", "quadrupole_coupling_size_MHz": 5.84, "highest_NQR_line_MHz": 1.66}, "O2": {"Vzz_1e21_V_per_m2": 9.02, "asymmetry": 0.7, "isotope": "17O", "quadrupole_coupling_size_MHz": 5.59, "highest_NQR_line_MHz": 1.55}, "O3": {"Vzz_1e21_V_per_m2": 2.22, "asymmetry": 0.53, "isotope": "17O", "quadrupole_coupling_size_MHz": 1.37, "highest_NQR_line_MHz": 0.392}, "O4": {"Vzz_1e21_V_per_m2": 9.25, "asymmetry": 0.41, "isotope": "17O", "quadrupole_coupling_size_MHz": 5.73, "highest_NQR_line_MHz": 1.67}, "O5": {"Vzz_1e21_V_per_m2": 8.91, "asymmetry": 0.55, "isotope": "17O", "quadrupole_coupling_size_MHz": 5.52, "highest_NQR_line_MHz": 1.57}}}, "ground_state": {"method": "r²SCAN+U", "program": "dft", "energy_above_hull_meV_per_atom": 0, "magnetic_order": "antiferromagnetic"}, "notes_on_the_results": {"notes": ["By Löwdin's projections, In's p orbital along the axis of Vzz holds 0.59 electrons, and the two across it 0.33 each on average. These counts move charge from anions to cations, so they compare only between sites with like neighbours, and to about 0.03 electron. In our tests such counts followed large changes of a gradient, but not always those of about 10%.", "Where the asymmetry is near 1, Vzz's sign and axis say little.", "The remaining notes are on the crystal's structure and ground state.", "The electrons with a U may settle in several states, and this is the lowest that a search found in this cell."]}, "run_times": {"this_property": ["r²SCAN+U single point with electric field gradients (32 atoms, 144 k-points, spin-polarised): 99 s on 16 vCPUs (AMD EPYC).", "r²SCAN+U single point (32 atoms, 144 k-points, spin-polarised): 3.8 min on 16 vCPUs (AMD EPYC).", "Together these used 87 vCPU-minutes."]}}